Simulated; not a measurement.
{"formula": "Sr3Ga3N5", "space_group": "P-1", "property": "large polarons", "method": {"name": "r²SCAN, by Fröhlich's model and Feynman's solution of it, from the band masses, the Born charges and the vibrations at Γ", "program": "dft", "known_error": "In our tests on six simple semiconductors and halides, the electrons' coupling lay within 20% of the value that follows from measurements in five (listed by Devreese, arXiv:cond-mat/0004497) and was half of it in CuCl (whose measured phonon we took from memory), and holes, edges of d or f bands and compounds of Pb, Bi or Po weren't tested."}, "notes": ["Masses are in electron masses, at the polar phonons' energy from each band edge, and α is the Fröhlich coupling. The model leaves out short-range forces, which can trap a carrier whatever its α.", "The remaining notes are on the crystal's structure and ground state.", "The gap in r²SCAN is typically 20 to 30% too narrow, by our tests."], "structure": {"cell": {"a": 5.932, "b": 7.212, "c": 8.684, "alpha": 108.36, "beta": 103.6, "gamma": 95.27}, "sites": [["Sr", "2i", 0.1564, 0.1548, 0.2025], ["Sr", "2i", 0.1682, 0.3623, 0.8733], ["Sr", "2i", 0.3184, 0.911, 0.6087], ["Ga", "2i", 0.2088, 0.455, 0.5686], ["Ga", "2i", 0.3776, 0.6212, 0.2845], ["Ga", "2i", 0.4088, 0.8159, 0.973], ["N", "2i", 0.1139, 0.5525, 0.3816], ["N", "2i", 0.2459, 0.723, 0.11], ["N", "2i", 0.2658, 0.0267, 0.9061], ["N", "2i", 0.3389, 0.2131, 0.5272], ["N", "2i", 0.4553, 0.6095, 0.7771]], "relaxed_in": "r²SCAN", "starting_structure": "a measured one from the Crystallography Open Database"}, "values": {"electron_frohlich_coupling": 0.957, "electron_polaron_binding_meV": 51, "electron_polaron_mass_m_e": 0.28, "hole_frohlich_coupling": 2.41, "hole_polaron_binding_meV": 130, "hole_polaron_mass_m_e": null, "mean_longitudinal_polar_phonon_meV": 53}, "ground_state": {"method": "r²SCAN", "program": "dft", "energy_above_hull_meV_per_atom": 0, "magnetic_order": "none"}, "notes_on_the_results": {"notes": ["ε∞ is 5.64 and ε₀ is 16.9, and 1/ε∞ − 1/ε₀, as a mean over directions, is 0.118. The longitudinal polar modes that screen most lie between 20 and 87 meV. One mean stands for them only roughly.", "Electrons, at Γ: the conductivity mass is 0.24, and α uses ⟨√m⟩² = 0.23. Summed over the polar modes, α is 0.96, and with a mean phonon of 53 meV the length √(ħ/2mω) is 17.7 Å. The polaron is bound by 51.0 meV, and its mass is 0.28.", "Holes, at Γ: the conductivity mass is 1.3, and α uses ⟨√m⟩² = 1.5. Summed over the polar modes, α is 2.41, and with a mean phonon of 52 meV the length √(ħ/2mω) is 7.1 Å. The polaron is bound by 130 meV, and its mass is 2.7. With the band's anisotropy, the coupling adds to the polaron's mass, to first order, as α = 3.47 would in a round band. By direction and band, the masses run from about 0.33 to 14 or more, so one mass stands for them only roughly. The band is no ellipsoid, and by a rough estimate its warping could change the polaron's mass by over a fifth. So the polaron's mass counts as no value.", "Each band within 0.12 eV of an edge is calculated out to 0.4 Å⁻¹ from it, and interpolated smoothly between the calculated directions. The conductivity mass is from the carriers' mean squared speed in those bands, by Boltzmann's weights. Their kT is set to two fifths of the phonons' energy, so that a parabolic band's current would be carried at that energy.", "For the coupling and the range of masses, a band is taken as a parabola in each direction, which understates α and the polaron's mass where it flattens further out. Where it doesn't reach the phonons' energy, the parabola is fitted where it comes nearest to that, and is rough. In the coupling, a split-off band counts by its Boltzmann factor at 300 K, or is left out if it's over 0.04 eV away and flat in some direction. A polaron's mass is the conductivity mass times the factor that Feynman's whole solution gives for the ellipsoid that best fits its band."]}, "run_times": {"this_property": ["r²SCAN DFPT Γ-point phonons, permittivity and Born charges with their ground state (22 atoms, 48 k-points, further k-points of its own for the field's response): 3.4 min on 16 vCPUs (AMD EPYC).", "r²SCAN single point with band energies (22 atoms, 36 k-points, bands at 189 k-points): 17 s on 16 vCPUs (AMD EPYC).", "r²SCAN single point with band energies (22 atoms, 36 k-points, bands at 190 k-points): 55 s on 4 vCPUs (Intel Xeon).", "Together these used 62 vCPU-minutes."]}}